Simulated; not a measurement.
{"material": "amorphous SiO₂/largely crystalline HfO₂ with an oxide layer of Sc, at 3.6×10¹⁴ cations/cm²", "family": "thinner and thicker dipole layers between amorphous silica and largely crystalline hafnia", "design": {"dopant": "Sc", "codopant": null, "share": 50, "cations": 4}, "added_cations_1e14_per_cm2": {"Sc": 3.63}, "method": "Learned potentials made this structure. NEP89 quenched the two films, and PET-MAD relaxed them, and then, with every mass set to 25 u, melted the middle of the stack at 5000 K, held it at 3200 K for 4.5 ps, cooled it to 1400 K in 9 ps and then to 100 K, and relaxed it. r²SCAN at 500 eV (PAW, Γ point, dipole correction) then relaxed it for up to 12 steps, towards 0.12 eV/Å. Atoms tagged 0 stayed where the potentials put them, and those tagged 2 moved as one body. The undoped stacks' and crystalline oxides' values were calculated beforehand in the DFT code, with the same PAW files. A threshold shift is the vacuum step of a blank, which is the same stack with a layer of HfO₂, less this stack's. The blank's layer has as many cations as this one. What HSE06 adds to the blank is taken from a blank with eight. No cell was tested for whether bonds still join the silica to the hafnia.", "check_against_measurements": "At this dose the method failed its check. With La, Al and Y, mean shifts from the blank were 0.165 V off, where predicting no shift gives 0.166, though the three came out in the measured order. From the stack with no layer, which wasn't the check's zero, they were 0.05 V off. The measured values were interpolated or scaled from other doses, and the other elements and quantities are unchecked at this one. Measured with Sc alone, in other stacks: −0.05 V for a whole film of its oxide, with fixed charge taken out (Adachi et al., ECS Transactions 11(4), 157, 2007).", "limits": "There is no silicon channel, gate metal or fixed charge, and the layer was put at the interface by hand. The potentials have no explicit long-range electrostatics. PET-MAD's energies favour large dipoles more than r²SCAN's do, so it probably exaggerates differences between layers. The slab's free faces can set its gap. The melt's height is fixed by an assumed volume for each oxide, which the added thickness mostly repeats.", "note": "This is one small glass. Its step scatters from glass to glass by 0.6 to 1.2 V, depending on the layer, so only the mean of many is a prediction. A state's shares are as the DFT code divides it among the atoms, and another division would give other shares.", "zero_of_the_shifts": "The blank only adds HfO₂ to HfO₂, which should shift nothing, yet its vacuum step lies 0.21 ± 0.05 V from that of the stack with no layer, for an unknown cause. So the zero of these shifts is unsure by about that much, and those from the blank were mostly more negative than the measured ones. This layer's mean shift is negative from the blank and positive from the stack with no layer, so the calculation doesn't show which way it moves a threshold.", "threshold_shift_of_all_cells_V": {"mean": -0.007, "standard_error": 0.067, "cells": 128, "mean_from_the_stack_with_no_layer": 0.206}, "r2SCAN": {"vacuum_step_hafnia_less_silica_eV": -0.923, "slab_gap_eV": 4.109, "highest_filled_state_shares": {"Si": 0.03, "O": 0.95, "Hf": 0.01, "Sc": 0.01}, "lowest_empty_state_shares": {"Si": 0.01, "O": 0.26, "Hf": 0.27, "Sc": 0.46}, "threshold_shift_V": -0.678, "largest_force_left_eV_per_angstrom": 0.103, "dopants": {"Sc": {"effective_coordination_number": 4.7, "oxygen_bond_angstrom": 2.072, "share_of_its_oxygens_on_Si": 0.67, "share_of_its_oxygens_on_Hf": 0.56}}, "Si_O_Si_bridges": 41, "oxygens_on_one_Si": 15, "O_O_bonds": 0}, "structure_from_the_learned_potentials": {"cell_angstrom": [10.5, 10.5, 28.0], "elements": "Si Si O O Si O O Si O Si Si Si O O O O Si Si O O O O Si O O O O O Si O Si O O O O O Si O Si O Si O O O O O O O O O Si O Si Si Si Si O Si O O O O O Si Si O O O O O O Si O O O O O O Hf O O O O O Hf O O Hf O Hf O O Hf O O O Hf Hf O Hf Hf O O Hf O O O O Hf Hf O Hf Hf Hf O O O O Hf O O O O O O O Hf O Hf Hf O O Hf O O O O Hf Hf Hf O Hf O O O O O O Sc Sc Sc O O Sc", "tags": "1001111011100101110100101010010110101001110001111110100011100001001110101122122121122222211111211212222112122221212111122211111121222121212111221111111111", "positions_angstrom": [[3.037, 3.815, 13.246], [10.06, 7.42, 6.516], [2.42, 7.739, 7.655], [3.429, 8.049, 9.973], [9.62, 9.973, 14.617], [0.742, 3.356, 9.778], [2.23, 4.877, 14.121], [6.4, 3.985, 7.063], [5.488, 10.166, 10.738], [7.288, 5.185, 14.438], [8.46, 2.201, 11.756], [7.18, 6.887, 6.21], [9.618, 8.591, 7.568], [7.686, 0.903, 11.1], [2.889, 2.609, 8.579], [0.844, 10.203, 10.655], [0.604, 3.387, 11.382], [7.616, 4.457, 9.899], [6.654, 5.325, 6.12], [8.523, 3.276, 10.526], [2.307, 5.9, 5.859], [6.117, 7.909, 5.479], [4.958, 4.839, 11.248], [0.992, 3.598, 7.053], [3.84, 4.285, 10.252], [8.722, 7.001, 5.65], [9.365, 6.789, 12.762], [6.251, 1.048, 8.627], [8.091, 9.01, 7.933], [4.536, 4.163, 12.676], [3.432, 8.661, 8.505], [3.147, 0.763, 10.592], [4.885, 0.498, 12.976], [0.709, 1.144, 8.5], [2.031, 2.997, 12.183], [4.889, 4.062, 7.632], [8.002, 6.649, 11.969], [2.571, 5.163, 8.333], [4.986, 8.916, 6.104], [2.685, 6.36, 12.037], [1.855, 0.382, 9.567], [0.992, 8.17, 12.287], [0.806, 8.001, 5.612], [0.138, 6.085, 7.277], [6.625, 2.439, 6.482], [5.427, 0.907, 15.433], [6.238, 4.093, 10.665], [6.992, 5.727, 12.961], [0.077, 10.429, 13.304], [8.084, 5.895, 10.485], [3.74, 7.365, 11.412], [2.778, 10.134, 8.498], [1.058, 9.706, 12.191], [1.266, 2.675, 8.388], [3.678, 4.028, 8.699], [6.469, 0.862, 7.002], [5.075, 6.44, 11.203], [4.056, 10.388, 11.65], [7.72, 2.36, 13.21], [7.447, 4.266, 8.262], [7.717, 10.283, 6.946], [4.834, 8.659, 7.711], [3.55, 8.438, 5.418], [6.776, 0.2, 9.924], [1.484, 5.181, 7.107], [7.299, 7.582, 7.696], [0.235, 4.827, 11.88], [7.751, 9.514, 9.413], [10.114, 2.18, 11.975], [5.354, 0.035, 6.077], [4.122, 8.76, 12.233], [2.321, 7.546, 6.04], [1.552, 9.395, 17.382], [7.5, 4.307, 18.755], [3.531, 4.354, 22.531], [5.976, 7.848, 22.579], [4.683, 0.868, 18.205], [6.296, 6.096, 20.767], [7.413, 0.848, 21.047], [9.905, 3.66, 16.948], [3.575, 6.093, 20.57], [10.238, 8.717, 15.371], [2.844, 7.758, 18.921], [8.83, 9.596, 20.57], [7.414, 4.347, 21.053], [8.784, 7.848, 22.528], [3.53, 0.849, 22.522], [2.165, 7.845, 21.048], [5.971, 0.844, 22.572], [0.808, 6.318, 13.03], [2.268, 0.847, 18.867], [2.467, 4.315, 19.007], [6.42, 0.692, 17.231], [7.084, 6.238, 15.724], [8.778, 0.85, 22.523], [7.449, 1.123, 18.906], [1.343, 7.742, 16.051], [10.078, 6.096, 22.156], [2.625, 8.17, 14.713], [2.165, 4.347, 21.053], [4.83, 9.594, 22.15], [6.295, 2.598, 20.764], [1.05, 9.597, 20.769], [6.021, 7.951, 16.288], [2.041, 2.668, 16.947], [5.975, 4.343, 22.582], [0.465, 2.954, 14.648], [8.824, 2.601, 20.57], [4.827, 6.095, 22.158], [2.161, 0.848, 21.051], [3.574, 2.604, 20.572], [1.022, 4.382, 15.962], [7.416, 7.846, 21.052], [3.405, 2.576, 18.435], [1.046, 6.096, 20.761], [10.154, 1.236, 18.374], [0.41, 6.175, 15.136], [8.112, 9.924, 14.125], [8.784, 2.611, 18.435], [8.782, 4.354, 22.528], [3.578, 9.594, 20.566], [1.044, 2.597, 20.761], [7.492, 2.473, 16.707], [7.058, 9.316, 17.139], [2.199, 5.982, 16.928], [2.483, 10.404, 12.763], [0.967, 0.845, 17.047], [5.6, 8.617, 14.474], [10.077, 9.596, 22.158], [3.531, 5.929, 18.427], [0.726, 7.844, 22.578], [0.721, 0.848, 22.58], [4.827, 2.597, 22.157], [5.374, 6.433, 17.621], [0.725, 4.344, 22.578], [8.729, 4.56, 14.615], [3.534, 7.847, 22.521], [3.336, 9.642, 18.4], [10.076, 2.597, 22.155], [3.829, 9.77, 14.612], [4.707, 3.942, 17.713], [6.44, 4.629, 17.125], [6.301, 9.595, 20.759], [8.824, 6.098, 20.57], [7.303, 8.086, 11.844], [6.172, 4.074, 15.013], [4.293, 9.048, 16.7], [9.883, 0.77, 15.613], [5.513, 2.284, 14.067], [6.64, 9.48, 12.905], [1.583, 1.518, 13.886], [3.445, 2.55, 14.18], [2.329, 0.426, 15.38], [8.975, 2.726, 15.105]]}, "structure_after_r2SCAN": {"cell_angstrom": [10.5, 10.5, 28.0], "elements": "Si Si O O Si O O Si O Si Si Si O O O O Si Si O O O O Si O O O O O Si O Si O O O O O Si O Si O Si O O O O O O O O O Si O Si Si Si Si O Si O O O O O Si Si O O O O O O Si O O O O O O Hf O O O O O Hf O O Hf O Hf O O Hf O O O Hf Hf O Hf Hf O O Hf O O O O Hf Hf O Hf Hf Hf O O O O Hf O O O O O O O Hf O Hf Hf O O Hf O O O O Hf Hf Hf O Hf O O O O O O Sc Sc Sc O O Sc", "tags": "1001111011100101110100101010010110101001110001111110100011100001001110101122122121122222211111211212222112122221212111122211111121222121212111221111111111", "positions_angstrom": [[3.011, 3.924, 13.223], [10.06, 7.42, 6.516], [2.42, 7.739, 7.655], [3.388, 8.07, 9.969], [9.554, 10.097, 14.58], [0.732, 3.376, 9.757], [2.192, 4.96, 14.115], [6.4, 3.985, 7.063], [5.492, 10.215, 10.747], [7.263, 5.326, 14.392], [8.452, 2.267, 11.733], [7.18, 6.887, 6.21], [9.618, 8.591, 7.568], [7.696, 0.963, 11.07], [2.889, 2.609, 8.579], [0.842, 10.239, 10.658], [0.583, 3.457, 11.356], [7.605, 4.514, 9.888], [6.654, 5.325, 6.12], [8.527, 3.349, 10.515], [2.307, 5.9, 5.859], [6.117, 7.909, 5.479], [4.952, 4.906, 11.23], [0.992, 3.598, 7.053], [3.848, 4.3, 10.245], [8.722, 7.001, 5.65], [9.348, 6.891, 12.67], [6.251, 1.048, 8.627], [8.091, 9.01, 7.933], [4.519, 4.261, 12.668], [3.432, 8.661, 8.505], [3.137, 0.807, 10.566], [4.863, 0.599, 12.94], [0.709, 1.144, 8.5], [2.012, 3.094, 12.162], [4.889, 4.062, 7.632], [7.968, 6.751, 11.906], [2.571, 5.163, 8.333], [4.986, 8.916, 6.104], [2.674, 6.397, 12.033], [1.85, 0.386, 9.558], [1.018, 8.247, 12.318], [0.806, 8.001, 5.612], [0.138, 6.085, 7.277], [6.625, 2.439, 6.482], [5.356, 1.041, 15.392], [6.239, 4.152, 10.671], [6.966, 5.834, 12.903], [0.054, 10.516, 13.288], [8.05, 5.973, 10.431], [3.716, 7.418, 11.41], [2.778, 10.134, 8.498], [1.051, 9.782, 12.207], [1.266, 2.675, 8.388], [3.678, 4.028, 8.699], [6.469, 0.862, 7.002], [5.052, 6.503, 11.164], [4.036, 10.451, 11.638], [7.692, 2.461, 13.168], [7.447, 4.266, 8.262], [7.717, 10.283, 6.946], [4.834, 8.659, 7.711], [3.55, 8.438, 5.418], [6.787, 0.216, 9.924], [1.484, 5.181, 7.107], [7.299, 7.582, 7.696], [0.214, 4.902, 11.829], [7.758, 9.529, 9.41], [10.105, 2.251, 11.969], [5.354, 0.035, 6.077], [4.084, 8.829, 12.205], [2.321, 7.546, 6.04], [1.476, 9.584, 17.328], [7.399, 4.481, 18.693], [3.435, 4.544, 22.47], [5.88, 8.039, 22.518], [4.599, 1.039, 18.15], [6.2, 6.287, 20.706], [7.317, 1.039, 20.985], [9.816, 3.831, 16.907], [3.479, 6.283, 20.509], [10.135, 8.829, 15.337], [2.75, 7.935, 18.852], [8.734, 9.786, 20.509], [7.317, 4.538, 20.992], [8.688, 8.039, 22.466], [3.434, 1.039, 22.461], [2.068, 8.036, 20.987], [5.875, 1.034, 22.51], [0.763, 6.397, 13.001], [2.181, 1.038, 18.81], [2.394, 4.498, 18.95], [6.347, 0.839, 17.195], [7.032, 6.394, 15.656], [8.681, 1.041, 22.462], [7.349, 1.299, 18.863], [1.25, 7.899, 16.042], [9.982, 6.286, 22.094], [2.573, 8.339, 14.755], [2.068, 4.538, 20.992], [4.733, 9.784, 22.089], [6.199, 2.789, 20.703], [0.954, 9.787, 20.707], [5.976, 8.109, 16.253], [1.958, 2.851, 16.908], [5.879, 4.534, 22.521], [0.406, 3.068, 14.628], [8.727, 2.792, 20.509], [4.731, 6.285, 22.097], [2.065, 1.038, 20.99], [3.478, 2.794, 20.511], [0.94, 4.527, 15.933], [7.32, 8.036, 20.991], [3.327, 2.756, 18.383], [0.949, 6.286, 20.7], [10.062, 1.418, 18.332], [0.368, 6.317, 15.068], [8.056, 10.078, 14.06], [8.689, 2.785, 18.381], [8.686, 4.544, 22.467], [3.481, 9.784, 20.505], [0.948, 2.787, 20.7], [7.439, 2.586, 16.644], [7.024, 9.476, 17.082], [2.096, 6.14, 16.9], [2.467, 10.506, 12.759], [0.88, 1.031, 17.01], [5.545, 8.76, 14.449], [9.98, 9.786, 22.096], [3.447, 6.111, 18.369], [0.63, 8.034, 22.517], [0.624, 1.038, 22.519], [4.73, 2.787, 22.096], [5.297, 6.587, 17.554], [0.628, 4.534, 22.517], [8.704, 4.697, 14.559], [3.437, 8.037, 22.46], [3.246, 9.824, 18.346], [9.979, 2.787, 22.094], [3.782, 9.932, 14.63], [4.629, 4.093, 17.627], [6.348, 4.798, 17.061], [6.204, 9.785, 20.698], [8.727, 6.289, 20.509], [7.259, 8.182, 11.795], [6.155, 4.202, 14.959], [4.262, 9.214, 16.687], [9.815, 0.895, 15.566], [5.476, 2.4, 14.014], [6.585, 9.572, 12.867], [1.529, 1.646, 13.848], [3.417, 2.648, 14.144], [2.276, 0.599, 15.361], [8.905, 2.85, 15.054]]}, "run_times": ["melt and quench of 2 cells with the learned potential PET-MAD, 64 runs (154 atoms): 1,883 to 4,346 s each on 4 vCPUs (AMD EPYC, Intel Xeon).", "r²SCAN relaxation, 128 runs (154 atoms): 101 to 874 s each on 16 vCPUs (AMD EPYC, Intel Xeon).", "HSE06 single point, 4 runs (154 atoms): 328 to 434 s each on 16 vCPUs (AMD EPYC)."]}